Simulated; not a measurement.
{"formula": "VNiRhPt", "space_group": "I-4m2", "property": "electric field gradients and quadrupole couplings", "method": {"name": "r²SCAN", "program": "our DFT code", "known_error": "These runs use our DFT code's usual PAW data, as the ground state did."}, "notes": ["The gradients are for atoms at rest. Vzz is the tensor's principal value of largest size. A coupling is the size of eQVzz/h, for the isotope's tabulated quadrupole moment Q (Stone, IAEA, INDC(NDS)-0833, 2021).", "Spin–orbit coupling is left out, which can move the gradients at and beside Pt. In our tests it moved some heavy elements' by next to nothing, and Bi's in Bi₂Se₃ by over half.", "We haven't compared a gradient at Pt with measurement, so the known error doesn't cover it.", "The gradients are those of the magnetic state, whose order, uneven filling of the orbitals or slight distortion can give a site a gradient or an asymmetry that the structure's symmetry forbids. Where it makes a site's atoms differ, the largest is given. An NQR line leaves out the hyperfine field of that order, which would split it."], "caution": "Some of these results are doubtful; see the notes after them.", "structure": {"cell": {"a": 3.808, "c": 7.228}, "sites": [["V", "2a", 0, 0, 0], ["Ni", "2b", 0, 0, 0.5], ["Rh", "2c", 0, 0.5, 0.25], ["Pt", "2d", 0, 0.5, 0.75]], "relaxed_in": "r²SCAN", "starting_structure": "a calculated one from the Alexandria database"}, "values": {"sites": {"V": {"Vzz_1e21_V_per_m2": -0.81, "asymmetry": 0.15, "isotope": "51V", "quadrupole_coupling_size_MHz": 1.02, "highest_NQR_line_MHz": 0.219}, "Ni": {"Vzz_1e21_V_per_m2": -2.4, "asymmetry": 0.19, "isotope": "61Ni", "quadrupole_coupling_size_MHz": 9.4, "highest_NQR_line_MHz": 4.73}, "Rh": {"Vzz_1e21_V_per_m2": 2.97, "asymmetry": 0.13}, "Pt": {"Vzz_1e21_V_per_m2": 7.52, "asymmetry": 0.05, "Vzz_axis": "along c"}}}, "ground_state": {"method": "r²SCAN", "program": "our DFT code", "energy_above_hull_meV_per_atom": 5, "magnetic_order": "antiferromagnetic"}, "notes_on_the_results": {"notes": ["By Löwdin's projections in our DFT code, Pt's d orbitals hold 8.88 electrons, and dxy + dx²−y² − (dxz + dyz)/2 − dz² is −0.03, with z along the axis of Vzz. These counts move charge from anions to cations, so they compare only between sites with like neighbours, and to about 0.03 electron. A positive imbalance makes Vzz more positive, but uneven p orbitals, which aren't counted, often outweigh it.", "The gradient at Pt is what is left of large parts that cancel.", "The gradient at Ni is less sure than the known error says. In our repeats of gradients over 0.3 × 10²¹ V/m² that passed our other checks, our DFT code's and VASP's sizes differed by over a quarter at 17 of 48 sites of Ni, against 4% of the sites of most other elements.", "At V, Ni and Rh, a coarser mesh of k-points may change the gradient by up to a quarter, or by 0.04 × 10²¹ V/m² where it is small.", "The remaining notes are on the crystal's structure and ground state.", "DFT often gives a metal weak moments that the real one lacks, so this one's may not be real."]}, "run_times": {"this_property": ["Our DFT code, r²SCAN single point with electric field gradients (8 atoms, 3,600 k-points, spin-polarised): 2.5 min on 16 vCPUs (Intel Xeon).", "Our DFT code, r²SCAN single point with electric field gradients on a coarser k-mesh as a check (8 atoms, 1,728 k-points, spin-polarised): 75 s on 16 vCPUs (Intel Xeon).", "Our DFT code, r²SCAN single point (8 atoms, 1,944 k-points, spin-polarised): 80 s on 16 vCPUs (AMD EPYC).", "Together these used 82 vCPU-minutes."]}}